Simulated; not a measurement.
{"formula": "BiGeTe3", "space_group": "P-31m", "property": "point defect", "of": {"defect": "N on Te's site"}, "method": {"name": "r²SCAN+rVV10 supercell at one k-point, searched from several starting structures in PBEsol, corrected for its size, and set against HSE06's band edges", "program": "VASP 6.6.1, with our DFT code for the band edges and the permittivity, and pydefect 0.10.1 for the correction", "known_error": "Twenty-four acceptors' levels were 0.26 eV from measured ones on average, and mostly too deep; formation energies were 0.5 eV off for Schottky and Frenkel pairs, nearly all in halides, and a like calculation of neutral oxygen vacancies was 0.8 eV off."}, "notes": ["N₂ is taken as no richer than at 1000 K and 1 bar, and all else is at 0 K.", "Only the nearest neighbours are listed, so longer bonds may be left out.", "The remaining notes are on the crystal's structure and ground state.", "Without spin–orbit coupling, the gap in r²SCAN+rVV10 of a compound of Pb, Bi or Po can be far wider than the real one, as it is in PbTe and Bi₂Te₃.", "With spin–orbit coupling a gap in r²SCAN+rVV10 is usually too narrow, so it needn't be nearer the real one than the gap without."], "caution": "Some of these results are doubtful; see the notes after them.", "structure": {"cell": {"a": 7.359, "c": 7.258}, "sites": [["Bi", "2c", "1/3", "2/3", 0], ["Ge", "2e", 0, 0, 0.1661], ["Te", "6k", 0.3349, 0, 0.277]], "relaxed_in": "r²SCAN+rVV10", "starting_structure": "a calculated one, made by putting other elements into a structure from the Materials Project or the Crystallography Open Database and relaxing it with the learned potential PET-OMat"}, "values": {"host_band_gap_eV": 0.75, "stable_charges": [0, -1], "transition_levels": [{"charges": "0/-1", "above_valence_band_eV": 0.01, "below_conduction_band_eV": 0.74, "kind": "shallow acceptor"}], "formation_energy_with_fermi_level_at_valence_band_top_eV": {"0": 3.06, "-1": 3.07}, "formation_energy_with_fermi_level_in_mid_gap_eV": 2.7, "growth_for_these_energies": {"favours_the_defect": "most", "chemical_potentials_from_elements_at_0_K_eV": {"N": -1.03, "Te": -0.18}, "in_equilibrium_with": ["elemental Ge", "N₂ gas at 1000 K and 1 bar", "solid Bi₂Te₃ from the Materials Project"]}}, "ground_state": {"method": "r²SCAN+rVV10", "program": "our DFT code", "energy_above_hull_meV_per_atom": 0, "magnetic_order": "none"}, "notes_on_the_results": {"notes": ["Charges from +1 to −1 were calculated, in a supercell of 50 atoms whose images lie 10.3 Å apart. There, at one mean-value k-point, away from Γ, VASP relaxed ten defect structures with PBEsol, and then, with r²SCAN+rVV10, the best at each charge that the defect held. A relaxation stops, often at its first step in the second functional, once it is predicted to gain under 4 meV more in the first or 8 meV in the second, and that gain is counted. One that runs out of steps may have up to 50 meV left. The size correction (after Kumagai and Oba) uses a static permittivity of 11 to 36 by axis, from our DFT code's perturbation theory with r²SCAN. That functional gives this crystal a direct gap of only 0.54 eV, so the permittivity is a rough one, from a coarse k-mesh that avoids the points of high symmetry.", "Aligned by the mean electrostatic potential, HSE06's valence-band top lies 0.13 eV below r²SCAN+rVV10's, and its conduction-band bottom 0.13 eV above r²SCAN+rVV10's, whose gap is 0.49 eV with the supercell's settings. Spin–orbit coupling is left out, and may narrow that gap by up to about 1 eV. Unless it is said below, a deep level stays put while those edges move, so its depth changes by that edge's shift.", "The level (0/−1) is shallow: no deeper state of its hole was found by a search that began in PBEsol, and a hydrogen-like model with a calculated band mass of 0.45 free-electron masses binds it by roughly 0.011 eV.", "At a charge of −1, it has 1 Ge at 1.85 Å, where Te had 1 Ge at 2.59 Å, and lies 1.0 Å off the site.", "With the Fermi level at the valence-band top, the formation energy is 4.29 eV at a charge of +1. By these runs that charge is never stable, and in a larger cell the defect may not keep it."]}, "run_times": {"this_property": ["Our DFT code, r²SCAN single point, 2 runs (10 atoms): 6 s (36 k-points) and 9 s (5×5×5 k-mesh) on 4 vCPUs (AMD EPYC).", "Our DFT code, r²SCAN single point with band energies (10 atoms, 81 k-points, bands at 66 k-points): 9 s on 16 vCPUs (AMD EPYC).", "Our DFT code, r²SCAN single point with band energies, 2 runs (10 atoms, 81 k-points): 10 s (bands at 22 k-points) and 10 s (bands at 21 k-points) on 4 vCPUs (AMD EPYC).", "Our DFT code, HSE06 single point with band energies (10 atoms, 4×4×4 k-mesh, bands at 1 k-point): 49 s on 16 vCPUs (AMD EPYC).", "Our DFT code, r²SCAN single point with band energies (10 atoms, 4×4×4 k-mesh, bands at 4 k-points): 7 s on 4 vCPUs (Intel Xeon Platinum 8488C).", "Our DFT code, r²SCAN DFPT permittivity and Born charges with their ground state (10 atoms, 3×3×3 k-mesh): 6.8 min on 4 vCPUs (Intel Xeon 6975P-C).", "Our DFT code, r²SCAN DFPT Γ-point phonons with their ground state (10 atoms, 3×3×3 k-mesh): 20 min on 4 vCPUs (AMD EPYC 9R45).", "pydefect, finite-size charge corrections, 9 runs: 2 to 3 s each on 4 vCPUs (AMD EPYC), summing to 21 s.", "Its runs, timed or not, include those on the perfect crystal, and any on an element, but not those behind its hull of competing phases."]}}